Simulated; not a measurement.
{"series": "Guests put into the same voids of amorphous Ta₄₀W₃₅Si₂₅, in which only the guest changes", "guest": "Mg", "host": "amorphous Ta₄₀W₃₅Si₂₅", "what": "One extra Mg atom, put in turn into each cell's roomiest void and the roomiest that lies 4.5 Å or more from that, and the lowest way that was found out of the place in which it comes to rest. That can be the site of a host atom, which it has pushed away. These are single hops, often uphill or with neighbours moving too, and not a path across the film.", "method": "Plane-wave PAW DFT in our DFT code, in neutral cells at the host's own lattice, with a Gaussian smearing of 0.1 eV and no vibrational terms. r²SCAN relaxed the atoms to about 0.025 eV/Å, and ran climbing-image elastic bands to 0.06, at the one k-point (¼, ¼, ¼) and without the program's default test that a top has only one unstable direction. Its energies are single points with a search for lower electronic states, on a shifted 2×2×2 mesh, with a smooth cutoff centred on 510 eV, and are extrapolated to no smearing. PBEsol and RPBE have the same structures, scaled to the host's volume in that functional, with no relaxation or search of their own, so a very low barrier can come out negative. They start from r²SCAN's state, or for a foreign guest from V to Ni afresh, with a moment on it.", "search": "The learned potential PET-MAD-S 1.6 let the guest fall, up to six times, to any lower state that it found within 2 Å or behind a barrier under 0.3 eV. It then pulled it in up to 16 directions until it rested in a well 2 Å or more away, and relaxed up to six of those paths. r²SCAN ran up to four of the lowest. From r²SCAN's start, another learned potential then made bands to up to 32 points around the guest, and r²SCAN ran up to three of the lowest. Where r²SCAN met a lower start, both searches proposed again from there, for up to six rounds in all. r²SCAN's lowest band from the last start that moves the guest 1.8 Å or more is given, with any that ends in a well preferred.", "definitions": "The solution energy is the cell's with the guest, less the host's and that of an atom of the guest's element. Where the host relaxed to a lower state once the guest was taken out, that state is the reference (host_settled_by_eV). The barrier is the path's top over its start, and the top over the element is the sum of those two. Any settling of the glass along the path counts in its top and end. An element's reference is its crystal, relaxed in each functional: hexagonal close-packed Mg. A rate is (kT/h) exp(−barrier/kT), with that prefactor assumed, for a guest that is already at the start. It ignores the hop back, and so is no rate of diffusion. Neighbours lie within 0.45 Å of the sum of the two covalent radii. Charges and volumes are Bader's, and are null where the program warned of unstable basins at or beside the guest, and for Be, whose charges proved erratic. Moments are Hirshfeld's, and in a host that is otherwise no magnet a small one on the cell alone may be an artefact. atoms_near lists those within 3.6 Å of the guest, by their x, y and z from it in Å. band is at the one k-point, and gives each image's distance of the guest from its start in Å, and its energy in eV. Of the other bands, an unfinished one was usually stopped as too high, so its top is no saddle, and one to no well ends under 0.05 eV below its top. band's_warnings are the program's own codes. estimated_change_at_a_relaxed_volume_eV comes from the pressures and the bulk modulus, and isn't included in any value.", "lab_check": "This missed its check. It rests on three loose measurements of Cu's activation energy, with a mark of 25% on average. The last probably includes the energy of solution, and our mean top over the element is 58% under it. We found no value that we could use for amorphous Ta–N, Ta–Si–N, Ti–Si–N, W–N or a carbide. In 32 scored cases in metallic glasses the same barrier was on average 53% off, and too low in all. So these single hops' barriers and rates shouldn't be taken for those of long-range diffusion. No solution energy was checked.", "known_errors": "Sites differ, so in nitrides and carbides a case's mean solution energy has a standard error of about 0.24 eV (34% of its typical size), and its mean barrier one of 0.23 eV (18%). In other hosts those are 0.16 eV (26%) and 0.18 eV (16%). A missed path leaves a barrier too high, and a missed site leaves a solution energy too high and usually its barrier too low. A settling of the glass that no run exposed counts as binding, and leaves a solution energy too low. The later rounds of the search lowered the first round's top by over 0.1 eV in 161 of 791 voids. In 5% of hops the motion across the top is chiefly the host's, so the barrier of the guest's own step may differ. In 15 cases, a search twice as hard from another seed moved 90 solution energies by a mean of 0.24 eV (31% of their mean size): 22 down and 14 up by over 0.1 eV, and at worst by 2.0. It moved 88 barriers by a mean of 0.29 eV (22% of their mean size): 22 down and 24 up by over 0.1 eV, and at worst by 2.5. It moved those 15 cases' mean barriers by a mean of 0.16 eV (12% of their mean size). Going from the one k-point to the mesh moved 1309 barriers of voids and vacancies by a mean of 0.05 eV (5% of their mean size), and a 3×3×3 mesh then moved 16 voids' barriers by a mean of 0.02 eV (1% of their mean size). VASP's r²SCAN, on the same structures, differed from 23 barriers by a mean of 0.005 eV (0.5% of their mean size). The test of a top's order left 13 voids' barriers unchanged, 12 of them in metallic glasses. Three more, in trial cells of nitrides, gave no comparison, as the repeat found a lower start. No larger cell was tried.", "the_host": {"cells": "3 periodic cells with no surface, chosen from four or five for a low energy and no strong Bragg peak, though so small a cell can be partly ordered or demixed. Learned potentials quenched them from the melt (NEP89, under 1 GPa, at about 4 and 60 K/ps). The learned PET-MAD-S 1.6 annealed each briefly and kept whichever of 570 or more local disturbances, swaps of unlike atoms among them, lowered it, and r²SCAN relaxed it to about zero stress. Such a glass can still settle further, and a deposited film can be more porous, less pure or crystalline.", "atoms_in_a_cell": {"Si": 25, "Ta": 40, "W": 35}, "in_r²SCAN_without_spin": {"density_g_cm3": 14.7, "one_cell's_rough_bulk_modulus_GPa": 240, "states_at_the_Fermi_level_per_eV_and_atom": 0.52, "mean_Bader_charges_e": {"Si": -0.92, "Ta": 0.78, "W": -0.23}}}, "over_the_voids": {"solution_energy_eV": {"count": 6, "mean": {"r²SCAN": 2.03, "PBEsol": 2.0, "RPBE": 2.01}, "r²SCAN's_range": [1.65, 2.6], "r²SCAN's_standard_error": 0.15, "methods'_agreement_beyond_0.05_eV": {"on_each_member's_sign": {"agree": 6, "disagree": 0}, "on_each_pair's_order": {"agree": 15, "disagree": 0}}}, "barrier_eV": {"count": 6, "mean": {"r²SCAN": 1.06, "PBEsol": 1.01, "RPBE": 0.99}, "r²SCAN's_range": [0.74, 1.32], "r²SCAN's_standard_error": 0.1, "methods'_agreement_beyond_0.05_eV": {"on_each_member's_sign": {"agree": 6, "disagree": 0}, "on_each_pair's_order": {"agree": 13, "disagree": 0, "too_close_to_tell": 2}}}, "top_over_the_element_eV": {"count": 6, "mean": {"r²SCAN": 3.1, "PBEsol": 3.01, "RPBE": 3.0}, "r²SCAN's_range": [2.58, 3.59], "r²SCAN's_standard_error": 0.15, "methods'_agreement_beyond_0.05_eV": {"on_each_member's_sign": {"agree": 6, "disagree": 0}, "on_each_pair's_order": {"agree": 12, "disagree": 1, "too_close_to_tell": 2}}}}, "voids": [{"cell": 1, "doubts": ["Some of these results are doubtful; see the notes after them."], "solution_energy_eV": {"r²SCAN": 1.84, "PBEsol": 1.95, "RPBE": 1.88}, "barrier_eV": {"r²SCAN": 0.74, "PBEsol": 0.69, "RPBE": 0.69}, "top_over_the_element_eV": {"r²SCAN": 2.58, "PBEsol": 2.64, "RPBE": 2.57}, "end_over_start_eV": {"r²SCAN": -0.45, "PBEsol": -0.55, "RPBE": -0.4}, "log10_of_the_hop's_rate_per_s": {"100 °C": {"r²SCAN": 2.9, "PBEsol": 3.6, "RPBE": 3.5, "spread": 0.7}, "400 °C": {"r²SCAN": 7.6, "PBEsol": 8.0, "RPBE": 8.0, "spread": 0.4}}, "in_r²SCAN": {"start's_distance_from_the_void_Å": 0.8, "at_the_start": {"neighbours": {"Si": {"count": 3, "shortest_Å": 2.41, "mean_Å": 2.61}, "Ta": {"count": 6, "shortest_Å": 2.66, "mean_Å": 3.06}, "W": {"count": 3, "shortest_Å": 2.63, "mean_Å": 2.7}}, "charge_e": 1.55, "volume_Å³": 4.8, "moment_μB": 0.0, "atoms_near": "Si 2.04 1.23 0.41; Si -0.51 -2.48 -0.36; W -2.44 -0.88 -0.43; W -0.82 -0.16 -2.50; Ta 2.07 -1.47 0.80; Ta -1.56 2.22 0.07; W 0.93 0.64 2.61; Si -2.12 0.17 1.91; Ta -0.57 -1.96 2.23; Ta 0.48 2.32 -2.20; Ta 1.17 -2.09 -2.29; Ta 2.65 0.33 -2.15"}, "host_atoms_displaced_over_1_Å_at_the_start": {"Si": 1, "Ta": 2}, "rise_in_the_cell's_pressure_on_insertion_GPa": 1.98, "estimated_change_at_a_relaxed_volume_eV": {"solution_energy": -0.08, "barrier": -0.02}, "at_the_top": {"neighbours": {"Si": {"count": 3, "shortest_Å": 2.33, "mean_Å": 2.53}, "Ta": {"count": 6, "shortest_Å": 2.61, "mean_Å": 3.06}, "W": {"count": 3, "shortest_Å": 2.56, "mean_Å": 2.67}}, "charge_e": 1.54, "volume_Å³": 4.6, "moment_μB": 0.0, "atoms_near": "Si 1.44 1.83 0.05; Si -0.50 -2.34 -0.35; W -2.44 -0.67 -0.34; Ta 2.30 -1.02 0.68; W -0.83 0.07 -2.50; Ta -1.34 2.39 0.12; W 1.01 0.97 2.45; Si -1.98 0.42 1.98; Ta -0.52 -1.74 2.26; Ta 1.21 -1.82 -2.29; Ta 2.65 0.61 -2.15; Ta 0.45 2.61 -2.26"}, "moving_most_across_the_top": "Ta, 5.4 Å from the guest", "at_the_end": {"neighbours": {"Si": {"count": 3, "shortest_Å": 2.42, "mean_Å": 2.72}, "Ta": {"count": 5, "shortest_Å": 2.65, "mean_Å": 2.86}, "W": {"count": 2, "shortest_Å": 2.82, "mean_Å": 2.98}}, "charge_e": 1.52, "volume_Å³": 5.4, "moment_μB": 0.0}, "jump_Å": 2.37, "neighbours_left_behind": 6, "other_atoms_that_moved_over_1_Å": ["Si 1.7", "Ta 1.4", "Si 1.4", "Ta 1.1"], "band": [[0.0, 0.0], [0.2, 0.27], [0.2, 0.65], [0.3, 0.82], [0.3, 0.39], [0.5, 0.28], [0.7, 0.63], [0.9, 0.4], [1.4, 0.03], [1.8, -0.22], [2.4, -0.43]], "other_bands'_tops_eV": ["0.82", "1.56 (unfinished)", "1.87 (unfinished)", "1.99 (unfinished)", "2.88 (unfinished)"], "moved_with_spin": false, "rise_in_the_cell's_pressure_from_start_to_top_GPa": 0.27}, "notes_on_the_results": {"doubts": ["The motion across the top is chiefly that of other atoms, so the barrier of the hopping atom's own step may differ."]}}, {"cell": 1, "doubts": ["Some of these results are doubtful; see the notes after them."], "solution_energy_eV": {"r²SCAN": 2.0, "PBEsol": 2.01, "RPBE": 2.01}, "barrier_eV": {"r²SCAN": 0.96, "PBEsol": 0.92, "RPBE": 0.97}, "top_over_the_element_eV": {"r²SCAN": 2.95, "PBEsol": 2.93, "RPBE": 2.98}, "end_over_start_eV": {"r²SCAN": -0.6, "PBEsol": -0.61, "RPBE": -0.49}, "log10_of_the_hop's_rate_per_s": {"100 °C": {"r²SCAN": 0.0, "PBEsol": 0.4, "RPBE": -0.2, "spread": 0.6}, "400 °C": {"r²SCAN": 6.0, "PBEsol": 6.2, "RPBE": 5.9, "spread": 0.3}}, "in_r²SCAN": {"start's_distance_from_the_void_Å": 0.6, "at_the_start": {"neighbours": {"Si": {"count": 3, "shortest_Å": 2.31, "mean_Å": 2.4}, "Ta": {"count": 4, "shortest_Å": 2.52, "mean_Å": 2.83}, "W": {"count": 5, "shortest_Å": 2.77, "mean_Å": 2.97}}, "charge_e": 1.56, "volume_Å³": 4.5, "moment_μB": 0.0, "atoms_near": "Si 0.09 -1.45 1.79; Si -0.98 -1.47 -1.60; Si -0.50 2.43 0.43; Ta 1.52 1.59 -1.24; W -2.10 0.85 1.59; Ta -1.84 1.24 -1.73; W 1.96 -1.18 -1.75; W 0.40 1.11 2.65; W -2.42 -1.57 0.62; Ta 2.61 -0.78 1.18; Ta 0.61 -2.95 -0.24; Si 2.44 1.84 1.20; W 0.03 -0.02 -3.37"}, "host_atoms_displaced_over_1_Å_at_the_start": {}, "rise_in_the_cell's_pressure_on_insertion_GPa": 1.92, "estimated_change_at_a_relaxed_volume_eV": {"solution_energy": -0.08, "barrier": 0.01}, "at_the_top": {"neighbours": {"Si": {"count": 3, "shortest_Å": 2.32, "mean_Å": 2.41}, "Ta": {"count": 4, "shortest_Å": 2.54, "mean_Å": 2.8}, "W": {"count": 5, "shortest_Å": 2.81, "mean_Å": 2.98}}, "charge_e": 1.56, "volume_Å³": 4.5, "moment_μB": 0.0, "atoms_near": "Si 0.07 -1.43 1.82; Si -1.00 -1.45 -1.62; Si -0.61 2.40 0.38; Ta 1.61 1.52 -1.23; Ta -1.98 1.08 -1.65; W -2.09 0.85 1.68; W -2.34 -1.54 0.62; W 1.94 -1.22 -1.77; Ta 2.55 -0.73 1.20; W 0.42 1.11 2.68; Ta 0.57 -2.90 -0.22; Si 2.49 1.89 1.17; W -0.05 0.10 -3.41"}, "moving_most_across_the_top": "Si, 5.5 Å from the guest", "at_the_end": {"neighbours": {"Si": {"count": 3, "shortest_Å": 2.48, "mean_Å": 2.64}, "Ta": {"count": 4, "shortest_Å": 2.63, "mean_Å": 2.95}, "W": {"count": 4, "shortest_Å": 2.74, "mean_Å": 2.95}}, "charge_e": 1.55, "volume_Å³": 5.2, "moment_μB": 0.0}, "jump_Å": 2.2, "neighbours_left_behind": 5, "other_atoms_that_moved_over_1_Å": ["Ta 2.2", "Si 1.9"], "band": [[0.0, 0.0], [0.0, 0.33], [0.0, 0.9], [0.0, 0.68], [0.1, 0.77], [0.3, 0.6], [1.1, 0.36], [1.9, -0.39], [2.2, -0.49], [2.2, -0.63], [2.2, -0.53]], "band's_warnings": ["neb_end_point"], "other_bands'_tops_eV": ["1.39", "1.64 (unfinished)", "1.65 (unfinished)"], "moved_with_spin": false, "rise_in_the_cell's_pressure_from_start_to_top_GPa": -0.1}, "notes_on_the_results": {"doubts": ["The motion across the top is chiefly that of other atoms, so the barrier of the hopping atom's own step may differ."]}}, {"cell": 2, "solution_energy_eV": {"r²SCAN": 2.37, "PBEsol": 2.37, "RPBE": 2.34}, "barrier_eV": {"r²SCAN": 1.22, "PBEsol": 1.1, "RPBE": 1.0}, "top_over_the_element_eV": {"r²SCAN": 3.59, "PBEsol": 3.47, "RPBE": 3.34}, "end_over_start_eV": {"r²SCAN": 0.54, "PBEsol": 0.52, "RPBE": 0.39}, "log10_of_the_hop's_rate_per_s": {"100 °C": {"r²SCAN": -3.5, "PBEsol": -1.9, "RPBE": -0.6, "spread": 2.9}, "400 °C": {"r²SCAN": 4.0, "PBEsol": 4.9, "RPBE": 5.7, "spread": 1.7}}, "in_r²SCAN": {"start's_distance_from_the_void_Å": 0.5, "at_the_start": {"neighbours": {"Si": {"count": 2, "shortest_Å": 2.38, "mean_Å": 2.44}, "Ta": {"count": 5, "shortest_Å": 2.55, "mean_Å": 2.81}, "W": {"count": 4, "shortest_Å": 2.52, "mean_Å": 2.97}}, "charge_e": 1.51, "volume_Å³": 4.8, "moment_μB": 0.0, "atoms_near": "Si -0.66 1.34 -1.85; Si -1.71 -1.46 1.09; W -1.23 1.05 1.94; Ta 2.08 0.26 -1.46; Ta 0.86 -1.00 2.31; W 1.52 1.79 1.36; Ta -1.59 -1.20 -1.93; Ta 0.44 -2.80 -0.39; Ta -2.88 1.30 -0.44; W -0.67 3.11 0.25; Si 0.80 -1.76 -2.78; W 3.31 -0.22 0.90; W 1.33 2.88 -1.48"}, "host_atoms_displaced_over_1_Å_at_the_start": {}, "rise_in_the_cell's_pressure_on_insertion_GPa": 2.17, "estimated_change_at_a_relaxed_volume_eV": {"solution_energy": -0.1, "barrier": -0.07}, "at_the_top": {"neighbours": {"Si": {"count": 2, "shortest_Å": 2.48, "mean_Å": 2.5}, "Ta": {"count": 6, "shortest_Å": 2.61, "mean_Å": 2.92}, "W": {"count": 2, "shortest_Å": 2.57, "mean_Å": 2.84}}, "charge_e": 1.51, "volume_Å³": 5.1, "moment_μB": 0.0, "atoms_near": "Si -0.06 1.67 -1.82; Si -1.24 -0.96 1.97; W -0.33 1.41 2.12; Ta -1.01 -0.79 -2.27; Ta 1.46 -0.67 2.23; Ta 1.04 -2.51 -0.55; Ta 2.43 0.57 -1.47; Ta -2.35 1.75 -0.49; W 2.07 2.11 0.96; Ta -3.31 -1.09 -0.55; Si 1.40 -1.47 -2.89; W -0.11 3.53 0.22"}, "moving_most_across_the_top": "Si, 2.5 Å from the guest", "at_the_end": {"neighbours": {"Si": {"count": 1, "shortest_Å": 2.44, "mean_Å": 2.44}, "Ta": {"count": 7, "shortest_Å": 2.61, "mean_Å": 2.96}, "W": {"count": 3, "shortest_Å": 2.71, "mean_Å": 2.87}}, "charge_e": 1.54, "volume_Å³": 5.1, "moment_μB": 0.0}, "jump_Å": 1.92, "neighbours_left_behind": 5, "other_atoms_that_moved_over_1_Å": ["Si 1.9", "Ta 1.4"], "band": [[0.0, 0.0], [0.1, 0.08], [0.1, 0.33], [0.1, 0.62], [0.2, 0.91], [0.4, 1.11], [0.7, 1.25], [0.9, 1.14], [1.4, 0.84], [1.8, 0.63], [1.9, 0.55]], "other_bands'_tops_eV": ["2.29 (unfinished)", "2.37 (unfinished)", "2.79 (unfinished)", "2.86 (unfinished)"], "moved_with_spin": false, "rise_in_the_cell's_pressure_from_start_to_top_GPa": 0.71}}, {"cell": 2, "took_the_site_of_a_host_atom": "Si", "solution_energy_eV": {"r²SCAN": 2.6, "PBEsol": 2.55, "RPBE": 2.46}, "barrier_eV": {"r²SCAN": 0.88, "PBEsol": 0.83, "RPBE": 0.85}, "top_over_the_element_eV": {"r²SCAN": 3.47, "PBEsol": 3.38, "RPBE": 3.31}, "end_over_start_eV": {"r²SCAN": 0.74, "PBEsol": 0.77, "RPBE": 0.73}, "log10_of_the_hop's_rate_per_s": {"100 °C": {"r²SCAN": 1.0, "PBEsol": 1.7, "RPBE": 1.4, "spread": 0.7}, "400 °C": {"r²SCAN": 6.6, "PBEsol": 7.0, "RPBE": 6.8, "spread": 0.4}}, "in_r²SCAN": {"start's_distance_from_the_void_Å": 1.4, "at_the_start": {"neighbours": {"Si": {"count": 1, "shortest_Å": 2.47, "mean_Å": 2.47}, "Ta": {"count": 7, "shortest_Å": 2.71, "mean_Å": 2.93}, "W": {"count": 2, "shortest_Å": 2.61, "mean_Å": 2.89}}, "charge_e": 1.52, "volume_Å³": 5.3, "moment_μB": 0.0, "atoms_near": "Si 0.64 -0.61 -2.30; W 0.88 2.25 0.98; Ta -1.46 -2.08 0.94; Ta 0.72 -0.47 2.66; Ta -1.91 -0.96 -1.91; Ta -2.26 1.73 -0.72; Ta 2.59 0.80 -1.30; Si 2.74 0.27 1.32; Ta 2.10 -2.15 0.63; Ta 0.15 1.83 -2.51; W 0.17 -2.89 -1.32; Si -3.34 -0.22 0.56"}, "host_atoms_displaced_over_1_Å_at_the_start": {"Si": 1}, "rise_in_the_cell's_pressure_on_insertion_GPa": 2.72, "estimated_change_at_a_relaxed_volume_eV": {"solution_energy": -0.16, "barrier": -0.02}, "at_the_top": {"neighbours": {"Si": {"count": 3, "shortest_Å": 2.55, "mean_Å": 2.73}, "Ta": {"count": 4, "shortest_Å": 2.49, "mean_Å": 2.7}, "W": {"count": 2, "shortest_Å": 2.55, "mean_Å": 2.89}}, "charge_e": 1.5, "volume_Å³": 5.2, "moment_μB": 0.0, "atoms_near": "Ta -2.18 -0.04 1.21; Ta 1.92 -1.31 1.00; W 2.02 1.17 -1.04; Si -1.25 2.22 0.16; Si 1.26 -1.20 -2.07; Ta -1.43 0.74 -2.32; Ta -0.64 -2.78 -0.70; Si 0.92 0.19 2.79; W -0.60 -1.96 2.50; Si -2.85 -1.09 -1.18; Ta 0.49 2.91 2.04"}, "moving_most_across_the_top": "the guest", "at_the_end": {"neighbours": {"Si": {"count": 2, "shortest_Å": 2.37, "mean_Å": 2.51}, "Ta": {"count": 5, "shortest_Å": 2.63, "mean_Å": 2.83}, "W": {"count": 1, "shortest_Å": 2.47, "mean_Å": 2.47}}, "charge_e": 1.5, "volume_Å³": 5.3, "moment_μB": 0.0}, "jump_Å": 2.71, "neighbours_left_behind": 7, "other_atoms_that_moved_over_1_Å": ["Si 1.8"], "band": [[0.0, 0.0], [0.4, 0.17], [0.8, 0.37], [1.2, 0.49], [1.4, 0.47], [1.6, 0.71], [2.0, 0.88], [2.5, 0.87], [2.7, 0.81]], "other_bands'_tops_eV": ["0.88", "1.00", "1.61 (unfinished)", "1.83 (unfinished)", "1.85 (unfinished)"], "moved_with_spin": false, "rise_in_the_cell's_pressure_from_start_to_top_GPa": 0.21}}, {"cell": 3, "doubts": ["Some of these results are doubtful; see the notes after them."], "solution_energy_eV": {"r²SCAN": 1.65, "PBEsol": 1.47, "RPBE": 1.59}, "barrier_eV": {"r²SCAN": 1.27, "PBEsol": 1.3, "RPBE": 1.27}, "top_over_the_element_eV": {"r²SCAN": 2.92, "PBEsol": 2.76, "RPBE": 2.86}, "end_over_start_eV": {"r²SCAN": 0.78, "PBEsol": 0.97, "RPBE": 0.84}, "log10_of_the_hop's_rate_per_s": {"100 °C": {"r²SCAN": -4.3, "PBEsol": -4.6, "RPBE": -4.3, "spread": 0.3}, "400 °C": {"r²SCAN": 3.6, "PBEsol": 3.4, "RPBE": 3.6, "spread": 0.2}}, "host_settled_by_eV": {"r²SCAN": 0.33}, "in_r²SCAN": {"start's_distance_from_the_void_Å": 1.1, "at_the_start": {"neighbours": {"Si": {"count": 2, "shortest_Å": 2.54, "mean_Å": 2.65}, "Ta": {"count": 5, "shortest_Å": 2.64, "mean_Å": 2.78}, "W": {"count": 2, "shortest_Å": 2.84, "mean_Å": 3.01}}, "charge_e": 1.48, "volume_Å³": 5.5, "moment_μB": 0.0, "atoms_near": "Si 1.05 2.23 0.57; Ta 1.17 1.19 -2.05; Ta -2.63 0.31 0.47; Ta 0.20 -1.79 2.00; Si -1.17 2.35 -0.85; Ta 0.17 -2.67 -0.77; W 2.60 -1.11 0.28; Ta -0.57 1.51 2.64; Si 1.72 0.27 2.56; W -1.73 0.66 -2.58; Si -2.35 -1.71 -1.39"}, "host_atoms_displaced_over_1_Å_at_the_start": {"Ta": 1}, "rise_in_the_cell's_pressure_on_insertion_GPa": 1.96, "estimated_change_at_a_relaxed_volume_eV": {"solution_energy": -0.11, "barrier": 0.01}, "at_the_top": {"neighbours": {"Si": {"count": 2, "shortest_Å": 2.35, "mean_Å": 2.42}, "Ta": {"count": 5, "shortest_Å": 2.65, "mean_Å": 2.89}, "W": {"count": 2, "shortest_Å": 2.66, "mean_Å": 2.7}}, "charge_e": 1.52, "volume_Å³": 5.1, "moment_μB": 0.0, "atoms_near": "Si 2.07 0.38 1.04; Si -2.31 0.16 -0.92; Ta -1.79 -1.68 0.99; W -1.84 1.42 1.30; Ta 2.13 -0.80 -1.46; W -0.72 -1.32 -2.29; Ta 1.40 2.14 -1.22; Ta 0.24 -0.08 3.07; Ta 0.66 2.56 1.81; W -1.01 3.40 -0.54"}, "moving_most_across_the_top": "the guest", "at_the_end": {"neighbours": {"Si": {"count": 2, "shortest_Å": 2.47, "mean_Å": 2.47}, "Ta": {"count": 6, "shortest_Å": 2.56, "mean_Å": 2.97}, "W": {"count": 3, "shortest_Å": 2.49, "mean_Å": 2.67}}, "charge_e": 1.52, "volume_Å³": 4.7, "moment_μB": 0.0}, "jump_Å": 2.59, "neighbours_left_behind": 3, "other_atoms_that_moved_over_1_Å": ["Si 2.3", "Ta 1.7", "Ta 1.4"], "band": [[0.0, 0.0], [0.1, 0.08], [0.1, 0.18], [0.2, 0.07], [0.6, 0.33], [1.2, 0.93], [1.9], [2.2, 1.01], [2.5, 0.82], [2.5, 0.72], [2.6, 0.69]], "other_bands'_tops_eV": ["1.46 (unfinished)", "1.47 (unfinished)", "1.48 (unfinished)", "1.82 (unfinished)", "1.98 (unfinished)"], "moved_with_spin": false, "rise_in_the_cell's_pressure_from_start_to_top_GPa": -0.08}, "notes_on_the_results": {"doubts": ["The host settled by 0.3 eV around this guest, so its cell is no longer quite the one that other guests met."]}}, {"cell": 3, "solution_energy_eV": {"r²SCAN": 1.76, "PBEsol": 1.65, "RPBE": 1.76}, "barrier_eV": {"r²SCAN": 1.32, "PBEsol": 1.23, "RPBE": 1.17}, "top_over_the_element_eV": {"r²SCAN": 3.07, "PBEsol": 2.89, "RPBE": 2.93}, "end_over_start_eV": {"r²SCAN": 0.82, "PBEsol": 0.72, "RPBE": 0.7}, "log10_of_the_hop's_rate_per_s": {"100 °C": {"r²SCAN": -4.9, "PBEsol": -3.8, "RPBE": -2.9, "spread": 2.0}, "400 °C": {"r²SCAN": 3.3, "PBEsol": 3.9, "RPBE": 4.4, "spread": 1.1}}, "in_r²SCAN": {"start's_distance_from_the_void_Å": 0.7, "at_the_start": {"neighbours": {"Si": {"count": 3, "shortest_Å": 2.45, "mean_Å": 2.55}, "Ta": {"count": 5, "shortest_Å": 2.62, "mean_Å": 2.99}, "W": {"count": 3, "shortest_Å": 2.76, "mean_Å": 2.85}}, "charge_e": 1.54, "volume_Å³": 5.0, "moment_μB": 0.0, "atoms_near": "Si 1.02 -0.83 -2.07; Si 0.88 -0.50 2.35; Ta -1.61 -0.70 1.94; Ta -0.32 1.46 -2.16; Si 1.19 1.83 1.50; W -1.27 2.30 0.84; W -1.74 -1.15 -1.93; Ta 1.58 -2.35 0.55; W 2.43 1.22 -1.11; Ta -3.22 0.89 -0.40; Ta -1.26 -3.23 -0.14; W 3.37 0.05 1.21"}, "host_atoms_displaced_over_1_Å_at_the_start": {"Si": 1}, "rise_in_the_cell's_pressure_on_insertion_GPa": 2.11, "estimated_change_at_a_relaxed_volume_eV": {"solution_energy": -0.1, "barrier": -0.04}, "at_the_top": {"neighbours": {"Si": {"count": 3, "shortest_Å": 2.51, "mean_Å": 2.67}, "Ta": {"count": 5, "shortest_Å": 2.85, "mean_Å": 3.02}, "W": {"count": 3, "shortest_Å": 2.61, "mean_Å": 2.72}}, "charge_e": 1.55, "volume_Å³": 5.1, "moment_μB": 0.0}, "moving_most_across_the_top": "W, 2.6 Å from the guest", "at_the_end": {"neighbours": {"Si": {"count": 3, "shortest_Å": 2.55, "mean_Å": 2.67}, "Ta": {"count": 6, "shortest_Å": 2.67, "mean_Å": 3.01}, "W": {"count": 3, "shortest_Å": 2.75, "mean_Å": 2.83}}, "charge_e": 1.55, "volume_Å³": 5.1, "moment_μB": 0.0}, "jump_Å": 2.41, "neighbours_left_behind": 5, "other_atoms_that_moved_over_1_Å": ["W 2.1", "W 1.7", "W 1.6", "W 1.1", "Si 1.1"], "band": [[0.0, 0.0], [0.1, 0.07], [0.3, 0.21], [0.8, 0.3], [1.0, 0.87], [1.4, 0.96], [1.9, 0.95], [2.3, 1.41], [2.4, 1.34], [2.4, 1.11], [2.4, 0.7]], "other_bands'_tops_eV": ["1.74", "1.74 (unfinished)", "1.90 (unfinished)", "2.62 (unfinished)", "3.43 (unfinished)"], "moved_with_spin": false, "rise_in_the_cell's_pressure_from_start_to_top_GPa": 0.43}}], "run_times": ["a search for paths on the learned potential PET-MAD-S 1.6 (101 atoms): 3,505 s on 16 vCPUs (AMD EPYC).", "r²SCAN relaxations and elastic bands in our DFT code, for a guest in a void, 13 runs (101 atoms): 39 to 117 s each on one H100.", "searches for saddles and their ends with a learned potential, and not DFT, 6 runs (101 atoms): 29 to 81 s each on one shared H100.", "a search for paths on the learned potential PET-MAD-S 1.6 (101 atoms): 1,682 s on 4 vCPUs (Intel Xeon).", "searches for lower electronic states, and single points in r²SCAN, PBEsol and RPBE, in our DFT code, 8 runs (100 to 101 atoms): 44 to 154 s each on one H100.", "r²SCAN relaxation of an element's crystal in our DFT code (2 atoms): 7 s on 8 vCPUs (AMD EPYC).", "PBEsol relaxation of an element's crystal in our DFT code (2 atoms): 6 s on 8 vCPUs (AMD EPYC).", "RPBE relaxation of an element's crystal in our DFT code (2 atoms): 7 s on 8 vCPUs (AMD EPYC).", "searches for lower electronic states, and single points in r²SCAN, PBEsol and RPBE, in our DFT code, 2 runs (100 atoms): 38 to 43 s each on one H200."]}